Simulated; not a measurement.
{"formula": "Fe6Ga5", "space_group": "C2/m", "property": "magnetic moments under pressure", "method": {"name": "r²SCAN, from cells of slightly less and more volume with the shape and atoms relaxed, at 0 K", "program": "dft", "known_error": "In our tests of r²SCAN on three strongly magnetic metals, the net moment's fall with pressure was within 12% of the measured one in two of them, but three times too small in YFe₂, and in 29 crystals whose d ln m/d ln V was 1 or more, another meta-GGA found no magnetic order in half, and typically differed by a factor of two in the rest."}, "notes": ["The remaining notes are on the crystal's structure and ground state.", "r²SCAN puts the magnetic metals Cr, Fe and Co too low in energy beside many of their compounds, so one that has been made can seem unstable, most of all where that element is among its competing phases.", "r²SCAN can give a metal moments that are too large, or that the real one lacks, and can choose the wrong order."], "values": {"log_moment_slope_with_log_volume": 0.71, "hydrostatic_bulk_modulus_GPa": 136}, "structure": {"cell": {"a": 10.052, "b": 7.88, "c": 7.648, "beta": 107.08}, "sites": [["Fe", "4e", 0.25, 0.25, 0], ["Fe", "4g", 0, 0.207, 0], ["Fe", "4i", 0.1082, 0, 0.8112], ["Fe", "4i", 0.3678, 0, 0.4944], ["Fe", "8j", 0.2236, 0.2753, 0.3298], ["Ga", "4i", 0.1183, 0, 0.4726], ["Ga", "4i", 0.1878, 0, 0.1613], ["Ga", "4i", 0.3745, 0, 0.9055], ["Ga", "8j", 0.0387, 0.3026, 0.7049]], "relaxed_in": "r²SCAN", "starting_structure": "a calculated one from the Materials Project"}, "ground_state": {"method": "r²SCAN", "program": "dft", "energy_above_hull_meV_per_atom": 10, "magnetic_order": "ferromagnetic"}, "notes_on_the_results": {"notes": ["With 2% less and more volume (steps of 0.02 in ln V), and the shape and atoms relaxed, in the same magnetic order, the pressure changes by +2.84 and −2.61 GPa, which is a bulk modulus of 136 GPa. Each 1% of volume changes a by 0.28%, b by 0.37% and c by 0.34%, and the angles too.", "The integral of the spin density's size, which is 1.58 μB per atom, changes by −1.47% when squeezed and by +1.37% when stretched, so d ln m/d ln V is 0.71. The net moment changes by −0.184 and +0.161 μB per formula unit."]}, "run_times": {"this_property": ["r²SCAN relaxation in a fixed cell, 9 runs (22 atoms, 320 k-points, spin-polarised): from 60 s (2 steps) to 2.6 min (4 steps) on 16 vCPUs (AMD EPYC), summing to 17 min."]}}